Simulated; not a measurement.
{"subject": "a clean grain boundary", "material": "Rh (fcc)", "boundary": "Σ13 (320)[001] symmetric tilt boundary", "method": "Plane-wave PAW DFT in our DFT code, at 0 K, without vibrations or spin–orbit coupling. The cell is a periodic bicrystal of 44 atoms, with two equivalent boundaries about 12 Å apart. r²SCAN relaxed its atoms (to 0.01 eV/Å, from a shaken start in place of the program's test for saddles) and its third vector, with the other two held at r²SCAN's bulk lattice. The boundary's energy is the bicrystal's excess over the perfect crystal, on the same k-points in the plane. The work of separation is the energy to part one boundary into two faces in the same repeat, so it has no plastic work and no larger reconstruction. The faces are as the cut leaves them, and may keep part of the boundary. r²SCAN relaxed the faces on a coarser mesh, and their energy is on the bicrystal's. The values in PBEsol and RPBE are single points on r²SCAN's structures, scaled evenly to each method's own bulk volume. The bicrystal's mesh has 130 k-points, a Gaussian smearing of 0.15 eV is extrapolated to none, and the smooth cutoff's middle is 450 eV in r²SCAN, 450 eV in PBEsol and 450 eV in RPBE. The search for lower electronic states was on for these energies.", "search": "Potentials only proposed the structures. 1,712 trials, many with annealing, varied the grains' slide and the boundary's number of atoms, in repeats of up to 2 coincidence cells. Most ran on the learned potential NEP89, and the learned potential PET-MAD ranked the best. The first two searches, which were independent, ended on the same energy. r²SCAN relaxed 2 candidates, and this is the lowest that ended soundly, or the simplest within 0.003 J/m² plus 0.7% of it. The cut is the weakest that the potential found among 27 flat and wavy ones.", "lab_check": "This sort missed its lab check, of clean boundaries in metals. The median of three of our higher-energy boundaries stood for a polycrystal. The energies were measured hot, and ours are at 0 K. Works of separation are unchecked.", "our_tests": "These are of samples from all our crystals. Of 62 boundaries searched again, about three times as long and from other seeds, 4 fell by 3 to 5% in energy and no other by over 1%. In 30, grains 1.7 times as thick changed the energy by 1.3% on average (at most 6.5%), and the excess volume by 0.03 Å (10% of its mean). Relaxing 13 again, with no symmetry and the program's own tolerances and test for saddles, left 12 within 0.5%, while one grain of the other transformed. On six, VASP's r²SCAN was within 3% of our DFT code's in the work of separation, and in the energy within 4%, or 0.003 J/m² for a twin of 0.02.", "geometry": {"relation": "The upper grain is the lower one turned by 180° about the boundary's normal.", "disorientation_deg": 22.6, "lower_grain's_directions": {"x": "[001]", "y": "[2-30]"}, "r²SCAN_lattice_constants_A": [3.801, 3.801, 3.801], "in_series": ["symmetric tilt about [001], at 67.4° (the tilt angle, which is 0° on (100))"]}, "boundary_energy_J_m2": {"r²SCAN": 1.545, "PBEsol": 1.682, "RPBE": 1.38}, "work_of_separation_J_m2": {"r²SCAN": 3.97, "PBEsol": 4.34, "RPBE": 3.13}, "agreement": "The methods agree on the sign of the boundary's energy, and span 20% of r²SCAN's value. The methods agree on the sign of the work of separation, and span 30% of r²SCAN's value.", "r²SCAN_form": {"about": "A bond joins atoms within 3.24 Å. An atom is disturbed if its nearest shells, of twelve or more atoms, lie, as a root mean square, over a tenth of the shortest bond from their places in either grain. A hole's radius is the distance from its middle to the nearest nucleus. Counts are for one boundary.", "excess_volume_A3_per_A2": 0.32, "repeat_in_coincidence_cells": 1, "repeat's_area_A2": 26.0, "the_boundary's_plane_is": "a mirror", "disturbed_atoms_per_nm2": 23.0, "net_bonds_missing_per_nm2": 11.5, "bonds_cut_in_separation_per_nm2": 49.9, "shortest_distances_A": {"bicrystal": {"Rh–Rh": 2.38}, "bulk": {"Rh–Rh": 2.69}}, "roomiest_hole's_radius_A": {"bicrystal": 2.16, "bulk": 1.9}}, "r²SCAN_sites": {"about": "The 8 most disturbed of the boundary's unlike sites, and then the bulk's.", "columns": ["element", "height_over_the_boundary_A", "in_each_repeat", "bonds", "shortest_bond_A", "mean_bond_A", "voronoi_volume_A3", "bader_charge_e"], "rows": [["Rh", 1.19, 2, 10, 2.38, 2.62, 13.8, -0.02], ["Rh", 0.0, 1, 13, 2.81, 2.88, 16.7, 0.02], ["Rh", 0.0, 1, 11, 2.63, 2.67, 14.3, -0.01], ["Rh", 1.93, 2, 11, 2.6, 2.72, 15.2, -0.01], ["Rh", 1.38, 2, 12, 2.61, 2.73, 14.3, -0.01], ["Rh", 2.59, 2, 12, 2.59, 2.68, 13.5, 0.01], ["Rh", 2.99, 2, 12, 2.67, 2.72, 14.2, 0.0], ["Rh", 3.66, 2, 12, 2.54, 2.68, 13.6, 0.0], ["Rh", "bulk", null, 12, 2.69, 2.69, 13.7, 0.0]]}, "r²SCAN_other_forms": [{"repeat_in_coincidence_cells": 2, "boundary_energy_J_m2": 1.67, "excess_volume_A3_per_A2": 0.36}], "r²SCAN_structure": {"about": "The relaxed bicrystal, in Cartesian Å. One boundary lies at z = 11.91, and the other at about 0.", "cell": [[3.801, 0.0, 0.0], [-1.9, 6.852, 0.0], [0.0, 0.0, 23.824]], "atoms": ["Rh 2.85 3.21 0.00", "Rh 2.85 0.41 0.00", "Rh -0.95 5.80 1.19", "Rh 0.95 1.64 1.38", "Rh 0.95 4.19 1.93", "Rh 2.85 0.01 2.59", "Rh 2.85 2.65 2.99", "Rh -0.95 5.23 3.66", "Rh 0.95 1.06 4.08", "Rh 0.95 3.68 4.64", "Rh 0.95 6.32 5.19", "Rh 2.85 2.12 5.64", "Rh -0.95 4.73 6.27", "Rh 0.95 0.53 6.72", "Rh 0.95 3.17 7.28", "Rh 0.95 5.79 7.83", "Rh 2.85 1.62 8.25", "Rh -0.95 4.21 8.92", "Rh -0.95 6.85 9.32", "Rh 0.95 2.66 9.98", "Rh 0.95 5.21 10.53", "Rh 2.85 1.05 10.72", "Rh -0.95 3.64 11.91", "Rh -0.95 6.44 11.91", "Rh 2.85 1.05 13.10", "Rh 0.95 5.21 13.29", "Rh 0.95 2.66 13.84", "Rh -0.95 6.85 14.51", "Rh -0.95 4.21 14.90", "Rh 2.85 1.62 15.57", "Rh 0.95 5.79 16.00", "Rh 0.95 3.17 16.55", "Rh 0.95 0.53 17.11", "Rh -0.95 4.73 17.56", "Rh 2.85 2.12 18.18", "Rh 0.95 6.32 18.63", "Rh 0.95 3.68 19.19", "Rh 0.95 1.06 19.74", "Rh -0.95 5.23 20.16", "Rh 2.85 2.65 20.83", "Rh 2.85 0.01 21.23", "Rh 0.95 4.19 21.89", "Rh 0.95 1.64 22.44", "Rh -0.95 5.80 22.63"]}, "notes_on_the_results": {"doubts": ["In r²SCAN the cleaved cell is spin-polarised."]}, "run_times": ["search for the boundary's low forms, on the learned potential NEP89 (in LAMMPS) and the learned potential PET-MAD, 2 runs: 300 to 369 s each on 16 vCPUs (AMD EPYC, Intel Xeon).", "r²SCAN relaxation of the bulk, in our DFT code (1 atoms): 15 s on 16 vCPUs (AMD EPYC).", "r²SCAN relaxation of one form of the boundary, with single points of it and of the perfect crystal, in our DFT code, 2 runs (44 to 90 atoms): 86 to 333 s each on 16 vCPUs (AMD EPYC).", "r²SCAN single points of the bicrystal and the perfect crystal, in our DFT code, 2 runs (44 to 90 atoms): 587 to 665 s each on 16 vCPUs (AMD EPYC).", "search for the weakest cut, on the learned potential PET-MAD (44 atoms): 54 s on 16 vCPUs (AMD EPYC).", "r²SCAN relaxation and single point of the cleaved cell, in our DFT code (44 atoms): 1,184 s on 16 vCPUs (AMD EPYC).", "PBEsol relaxation of the bulk, in our DFT code (1 atoms): 12 s on 16 vCPUs (AMD EPYC).", "PBEsol single points of the bicrystal and the perfect crystal, in our DFT code (44 atoms): 465 s on 16 vCPUs (AMD EPYC).", "PBEsol single point of the cleaved cell, in our DFT code (44 atoms): 167 s on 16 vCPUs (AMD EPYC).", "RPBE relaxation of the bulk, in our DFT code (1 atoms): 13 s on 16 vCPUs (AMD EPYC).", "RPBE single points of the bicrystal and the perfect crystal, in our DFT code (44 atoms): 284 s on 16 vCPUs (AMD EPYC).", "RPBE single point of the cleaved cell, in our DFT code (44 atoms): 259 s on 16 vCPUs (AMD EPYC)."]}